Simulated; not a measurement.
{"title": "Solution and diffusion of Br in amorphous Ta₃₆Si₁₄N₅₀", "host": "amorphous Ta₃₆Si₁₄N₅₀", "guest": "Br", "method": "Plane-wave PAW DFT in VASP 6.6.1, as means over periodic cells of 100 to 120 atoms that learned potentials quenched. The learned potential PET-MAD-S 1.6 mapped the guest's sites and hops. r²SCAN chose among them, and relaxed the lowest site and the highest saddle. PBEsol and RPBE are single points on those structures, scaled to their own volumes of the host, and may themselves prefer others. The searches, relaxations and vibrations used 400 eV, the k-point (¼, ¼, ¼), Gaussian smearing of 0.15 eV and, for most elements, cheaper PAW files. The final single points used 500 eV, a shifted 2×2×2 mesh and smearing of 0.1 eV, extrapolated to none, with the files N_GW_new, Si, Br_GW, Ta_pv. Atoms were moved without spin. r²SCAN's final run was repeated from starting moments for the glass alone, and for another structure if that or a rough test of its own gained over 0.01 eV. The lower counts, and the other methods have no spin. r²SCAN favours moments, so a few μB in a cell needn't mean that the real glass is magnetic. The potential's own forces on the glass alone were subtracted from it, and we added weak springs against the glass's rearrangements, which it puts too low. Sites and tops were ranked by DFT's single points, less the potential's estimate of their further relaxation, and it also chose the steps of DFT's relaxations. The highest saddle was converged on DFT's forces, has a negative curvature along its mode, and was relaxed to both sides. The energies of the other sites and tops are r²SCAN's single points at structures that the potential relaxed, and so are too high, and can lie over the converged saddle. The chain's neighbours and jumps are all the potential's, and its sample of places is spread evenly over the potential's ranking.", "lab_check": "This sort of case hasn't been checked against measurements. For H in metallic glasses, the same calculation mostly gave barriers that were too high, by 30 to 80%, and too low a D.", "known_errors": "Six cells with H, O or F were repeated in r²SCAN in four ways: on a 3×3×3 mesh, at 600 eV with more exact PAW files, relaxed on the final settings, and in a second program (our DFT code). The activation energy of diffusion moved by at most 0.08 eV or 6%, and the solution energy by at most 0.03 eV or 14% for H, and 0.11 eV or 3% for O and F. The search can err by more. A harder map, from another seed, changed neither energy in three cells with H. In six with O or F it left the solution energy alone, and changed the activation energy by −7 to +3%, or once by −13% through a fall of the glass's own. In three with Cl it moved the solution energy by −0.9 to +0.2 eV (up to 70%), and the activation energy by −8 to +39%. Relaxing four more sites in DFT gave a lower total energy in 2 of 12 cells with O or F, by 8 and 24% of the activation energy, perhaps through falls of the glass's own. No other guest had these tests. They came before a further search, with the guest in each host atom's place, which a cell names if it had it. Between the cells of one glass, the activation energy of diffusion has a standard deviation of about 15%. The solution energy's is 0.06 eV for H in alloys and 0.2 eV in nitrides and carbides (of a typical 0.4 eV), 0.2 to 0.3 eV for N, O and F (about 10%), 0.3 to 0.4 eV for B, C and Cl (35 to 50%), and 0.2, 0.45 and 0.7 eV for He, S and Ar (about 20%). Br's is 0.7 eV, as large as its typical value. A smaller difference between two hosts may be chance.", "the_host": {"cells": "3 periodic cells with no surface, chosen from four or five for a low energy and no strong Bragg peak, though so small a cell can be partly ordered or demixed. Learned potentials quenched them from the melt (NEP89, under 1 GPa, at about 500 K/ps; PET-MAD-S 1.6 at about 200 K/ps), with springs to keep hot anions from pairing. The learned PET-MAD-S 1.6 annealed each briefly and kept whichever of 320 or more local disturbances, swaps of unlike atoms among them, lowered it, and r²SCAN relaxed it to about zero stress, in our DFT code, which also gave its density and modulus. Such a glass can still settle further, and a deposited film can be more porous, less pure or crystalline.", "atoms_in_a_cell": {"N": 56, "Si": 16, "Ta": 40}, "density_g_cm3": 10.23, "rough_bulk_modulus_GPa": 190.0, "N_within_2.2_Å_of_a_Si_by_cell": [2.3, 2.4, 2.4]}, "definitions": "The guest is one added, neutral atom in a cell of fixed size. No atom is taken out, so a slow reaction with the film could end lower. Its solution energy is that of the lowest site found, over the glass and one atom's share of Br₂ gas, in the same method. The activation energy of permeation is that of the highest saddle on the lowest chain of hops found that repeats without end, in whichever direction is easiest, from the same zero, and can be negative. That of diffusion is the difference of the two. Both are for a dilute guest that has found the lowest site, with no pores, surfaces or other guests, and none of the three includes vibrations. A chain restores the glass once in each period, so any easier way that leaves it changed, as by trading places with its atoms, is missed. Sites at which the potential shows that the glass has had a fall of its own aren't used. Where DFT still finds that the glass's moves at the site or the saddle lower it without the guest, that energy counts from the lower glass. The guest's own damage can hide such a fall, and none is taken out of the total energies of the chain and the other places. Vibrations are the guest's own, harmonic, with the host held, and at the saddle the two highest count. All three can be real there, since the unstable mode also moves the host. A zero-point term is to be added to its energy. D can be off by several orders of magnitude, and by most when cold. It's the chain's mean squared jump times the quantum harmonic rate from the lowest site over the highest saddle, with no tunnelling, no other sites filled and no other saddles. Its mean over the cells is geometric. A partial volume comes from the rise in pressure and the host's rough bulk modulus, and so does the estimated change at a relaxed volume, which isn't included in any value. Neighbours are at most 15% farther than the nearest atom, or 28% once each distance is divided by the sum of the two covalent radii. atoms_near gives the x, y and z from the guest, in Å, of the atoms within 3.4 Å. Charges are Bader's.", "means_over_the_cells": {"solution_energy_eV": {"PBEsol": -0.34, "RPBE": 0.57}, "activation_energy_of_permeation_eV": {"r²SCAN": 4.24, "PBEsol": 3.33, "RPBE": 4.34}, "activation_energy_of_diffusion_eV": {"r²SCAN": 4.64, "PBEsol": 4.16, "RPBE": 4.22}, "zero-point_terms_eV": {"r²SCAN": {"solution_energy": 0.02, "activation_energy_of_permeation": 0.02, "activation_energy_of_diffusion": 0.0}}, "log10_of_D_in_m²_per_s": {"25 °C": {"r²SCAN": -85.7, "PBEsol": -77.7, "RPBE": -78.7, "spread": 8.0}, "100 °C": {"r²SCAN": -70.0, "PBEsol": -63.6, "RPBE": -64.4, "spread": 6.4}, "400 °C": {"r²SCAN": -42.1, "PBEsol": -38.5, "RPBE": -39.0, "spread": 3.5}}, "log10_of_the_ideal_gas's_pressure_in_bar_that_half_fills_the_lowest_site": {"25 °C": {"r²SCAN": 11.6, "PBEsol": -1.3, "RPBE": 29.6, "spread": 30.9}, "100 °C": {"r²SCAN": 11.2, "PBEsol": 0.9, "RPBE": 25.6, "spread": 24.7}, "400 °C": {"r²SCAN": 10.3, "PBEsol": 4.6, "RPBE": 18.3, "spread": 13.7}}}, "methods_agree_on_the_sign_of": {"solution_energy": false, "activation_energy_of_permeation": true}, "methods'_spread_as_a_%_of_the_activation_energy_of_diffusion": 10, "by_cell": {"cell 1": {"search": "On the potential, 220 starts, 100 shakes of the lower sites and 570 rough paths gave sites at 76 places over 1 Å apart, and 36 saddles. No saddles were found to join 17 of the paths that were refined, which count by their highest points. In its further search for the lowest site, 1451 starts had the guest in a host atom's place, and that atom in a hole beside it.", "solution_energy_eV": {"r²SCAN": -0.11, "PBEsol": -0.52, "RPBE": 0.46}, "activation_energy_of_permeation_eV": {"r²SCAN": 4.56, "PBEsol": 3.7, "RPBE": 4.69}, "activation_energy_of_diffusion_eV": {"r²SCAN": 4.67, "PBEsol": 4.22, "RPBE": 4.22}, "r²SCAN": {"lowest_site": {"neighbours_Å": "Ta 2.74, N 2.83, Si 2.86, Ta 2.88, N 2.94, Ta 2.95, N 3.00, Ta 3.06, Ta 3.14, Ta 3.46", "charge_e": -0.64, "cell's_moment_μB": {"with_the_guest": 0.0, "glass_alone": 0.0}, "wavenumbers_per_cm": "119, 137, 171", "partial_volume_Å³": 2.6, "estimated_change_at_a_relaxed_volume_eV": -0.02, "host's_largest_move_Å": "Si 2.00", "without_the_guest": "the glass relaxes to another state, at +0.93 eV on the searches' settings", "atoms_near": "Ta -2.30 -0.23 -1.48; N 1.71 -0.23 2.24; Si -2.54 -0.66 1.15; Ta 0.85 1.67 2.19; N 1.43 -0.85 -2.43; Ta 0.49 1.11 -2.69; N -1.30 1.93 -1.90; Ta -0.24 -1.98 -2.32; Ta 0.62 -1.84 2.47; N 3.03 -0.93 0.03; N -0.17 3.12 1.09"}, "highest_saddle": {"neighbours_Å": "Si 2.30, Ta 2.48, N 2.53, Ta 2.60, N 2.63, Ta 2.70, Ta 3.01", "charge_e": -0.82, "cell's_moment_μB": {"with_the_guest": 0.0, "glass_alone": 0.0}, "wavenumbers_per_cm": "112, 190, 283", "partial_volume_Å³": 14.3, "estimated_change_at_a_relaxed_volume_eV": -0.19, "host's_largest_move_Å": "N 0.80", "without_the_guest": "the glass relaxes to another state, at +0.06 eV on the searches' settings", "atoms_near": "Si 1.93 -1.25 -0.10; Ta -0.66 -2.35 -0.41; N 1.37 2.13 -0.05; Ta -0.74 2.29 0.98; N -1.33 2.00 -1.06; Ta 0.66 -1.33 2.25; Si -1.94 -0.58 1.80; N -1.66 -1.10 -2.04; Ta -2.71 0.52 -1.20; N -1.25 -2.21 1.73; Ta -0.01 -0.69 -3.21; Ta 3.06 1.03 -0.81; Ta 0.58 2.68 -1.89"}, "total_energies_over_the_lowest_site's_on_the_searches'_settings_eV": {"an_even_sample_of_the_places": [["1 N, 1 Si, 3 Ta", 0.85], ["4 N, 1 Si, 4 Ta", 2.06], ["4 N, 3 Ta", 2.95], ["3 N, 1 Si, 7 Ta", 3.41], ["3 N, 1 Si, 3 Ta", 3.81], ["3 N, 6 Ta", 4.54], ["2 N, 1 Si, 3 Ta", 4.79], ["5 N, 5 Ta", 4.59], ["4 N, 1 Si, 4 Ta", 5.73], ["2 N, 1 Si, 3 Ta", 6.45]], "one_period_of_the_chain": [{"from": "2 N, 1 Si, 4 Ta", "site_eV": 2.69, "jump_Å": 2.8, "through": "2 N, 1 Si, 5 Ta", "converged_saddle_eV": 4.84}, {"from": "4 N, 4 Ta", "site_eV": 2.29, "jump_Å": 1.8, "through": "5 N, 4 Ta", "top_eV": 2.47}, {"from": "4 N, 1 Si, 4 Ta", "site_eV": 2.06, "jump_Å": 0.3, "through": "1 N, 2 Si, 4 Ta", "top_eV": 3.23}, {"from": "2 N, 2 Si, 3 Ta", "site_eV": 2.84, "jump_Å": 1.9, "through": "2 N, 1 Si, 3 Ta", "top_eV": 4.88}, {"from": "2 N, 1 Si, 3 Ta", "site_eV": 4.79, "jump_Å": 1.9, "through": "2 N, 1 Si, 3 Ta", "top_eV": 4.52}, {"from": "4 N, 1 Si, 4 Ta", "site_eV": 2.03, "jump_Å": 0.7, "through": "6 N, 1 Si, 3 Ta", "top_eV": 2.37}, {"from": "6 N, 1 Si, 3 Ta", "site_eV": 2.36, "jump_Å": 1.7, "through": "3 N, 1 Si, 3 Ta", "rough_path's_top_eV": 3.78}, {"from": "3 N, 1 Si, 3 Ta", "site_eV": 3.43, "jump_Å": 0.1, "saddle": "none on the potential"}, {"from": "4 N, 1 Si, 3 Ta", "site_eV": 4.02, "jump_Å": 0.5, "through": "4 N, 2 Si, 3 Ta", "top_eV": 4.59}, {"from": "4 N, 2 Si, 3 Ta", "site_eV": 3.84, "jump_Å": 3.2, "through": "1 N, 2 Si, 1 Ta", "top_eV": 4.31}, {"from": "4 N, 2 Si, 3 Ta", "site_eV": 3.55, "jump_Å": 0.3, "through": "4 N, 2 Si, 3 Ta", "rough_path's_top_eV": 3.59}, {"from": "4 N, 2 Si, 1 Ta", "site_eV": 2.42, "jump_Å": 1.2, "saddle": "none on the potential"}, {"from": "4 N, 2 Si, 5 Ta", "site_eV": 1.23, "jump_Å": 0.1, "through": "5 N, 2 Si, 5 Ta", "top_eV": 1.5}, {"from": "5 N, 2 Si, 5 Ta", "site_eV": 1.41, "jump_Å": 1.4, "saddle": "none on the potential"}, {"from": "3 N, 2 Si, 3 Ta", "site_eV": 2.21, "jump_Å": 0.8, "through": "3 N, 3 Si, 4 Ta", "rough_path's_top_eV": 2.26}, {"from": "1 Si, 1 Ta", "site_eV": 1.82, "jump_Å": 2.8, "through": "3 N, 3 Ta", "rough_path's_top_eV": 4.65}, {"from": "3 N, 2 Si, 3 Ta", "site_eV": 4.5, "jump_Å": 1.5, "through": "4 N, 3 Si, 3 Ta", "top_eV": 4.91}, {"from": "3 N, 3 Si, 3 Ta", "site_eV": 4.4, "jump_Å": 1.5, "through": "2 N, 3 Si, 3 Ta", "rough_path's_top_eV": 4.37}, {"from": "2 N, 1 Si, 4 Ta", "site_eV": 2.34, "jump_Å": 0.1, "saddle": "none on the potential"}, {"from": "2 N, 2 Si, 4 Ta", "site_eV": 2.21, "jump_Å": 1.3, "through": "1 Si, 5 Ta", "top_eV": 3.99}, {"from": "1 N, 1 Si, 4 Ta", "site_eV": 3.01, "jump_Å": 0.2, "through": "1 N, 1 Si, 4 Ta", "top_eV": 3.17}]}}}, "cell 2": {"search": "On the potential, 220 starts, 100 shakes of the lower sites and 670 rough paths gave sites at 94 places over 1 Å apart, and 36 saddles. No saddles were found to join 15 of the paths that were refined, which count by their highest points. Of its 193 minima, 7 weren't used, as the glass there had made a move that, on the potential, also lowers it without the guest. In its further search for the lowest site, 1438 starts had the guest in a host atom's place, and that atom in a hole beside it.", "solution_energy_eV": {"PBEsol": 0.64, "RPBE": 1.48}, "no_activation_energy": "DFT converged no saddle at the highest top of the lowest chain. r²SCAN's single point at the potential's structure for that top lies 4.99 eV over the lowest site, in total energy on the searches' settings.", "r²SCAN": {"lowest_site": {"neighbours_Å": "Ta 2.63, Si 2.69, N 2.70, N 2.72, N 2.80, N 2.81, Ta 2.84, Ta 2.87, N 2.88, N 2.93, Ta 3.09", "charge_e": -0.56, "cell's_moment_μB": {"with_the_guest": 0.0, "glass_alone": 0.0}, "wavenumbers_per_cm": "158, 194, 214", "partial_volume_Å³": 14.7, "estimated_change_at_a_relaxed_volume_eV": -0.15, "host's_largest_move_Å": "Ta 0.80", "without_the_guest": "the glass relaxes to another state, at -0.67 eV on the searches' settings", "atoms_near": "Ta 1.17 1.19 -2.04; Si 1.26 -1.75 -1.61; N -1.83 -1.34 1.47; N 1.38 -0.20 2.33; N 2.64 0.92 -0.19; N -0.25 2.66 -0.89; Ta -1.94 -2.05 -0.31; Ta -2.04 1.46 -1.39; N -0.43 -2.17 -1.85; N -0.66 0.59 -2.80; N -2.34 1.86 0.60; Si -0.91 2.80 0.83; Ta -0.25 -1.53 2.68; N -2.58 -0.57 -1.71; Si -1.29 -1.01 -2.86; Si 3.11 -0.48 -1.07"}, "total_energies_over_the_lowest_site's_on_the_searches'_settings_eV": {"an_even_sample_of_the_places": [["2 N, 1 Si, 4 Ta", 2.39], ["2 N, 3 Ta", 3.01], ["4 N, 2 Si, 5 Ta", 4.08], ["1 N, 1 Si, 7 Ta", 3.92], ["2 N, 1 Si, 4 Ta", 3.05], ["2 N, 1 Si, 3 Ta", 4.55], ["3 N, 2 Si, 2 Ta", 4.56], ["2 N, 4 Ta", 5.8], ["1 N, 2 Si, 2 Ta", 6.2], ["4 N, 5 Ta", 7.36]]}}}, "cell 3": {"search": "On the potential, 220 starts, 100 shakes of the lower sites and 607 rough paths gave sites at 85 places over 1 Å apart, and 27 saddles. No saddles were found to join 15 of the paths that were refined, which count by their highest points. In its further search for the lowest site, 1439 starts had the guest in a host atom's place, and that atom in a hole beside it.", "solution_energy_eV": {"PBEsol": -1.15, "RPBE": -0.23}, "activation_energy_of_permeation_eV": {"r²SCAN": 3.91, "PBEsol": 2.97, "RPBE": 3.99}, "activation_energy_of_diffusion_eV": {"r²SCAN": 4.61, "PBEsol": 4.11, "RPBE": 4.22}, "r²SCAN": {"lowest_site": {"neighbours_Å": "Ta 2.60, Ta 2.65, Ta 2.75, N 2.82, Ta 2.91, N 2.92, N 2.93, N 2.99", "charge_e": -0.61, "cell's_moment_μB": {"with_the_guest": 0.0, "glass_alone": 0.0}, "wavenumbers_per_cm": "150, 163, 223", "partial_volume_Å³": 21.0, "estimated_change_at_a_relaxed_volume_eV": -0.26, "host's_largest_move_Å": "N 2.57", "without_the_guest": "the glass relaxes to another state, at -0.21 eV on the searches' settings", "atoms_near": "Ta -0.20 2.17 -1.43; Ta -2.24 -0.40 -1.35; Ta 1.86 -1.59 1.26; N 0.91 -0.61 2.60; Ta 1.12 -1.23 -2.39; N -2.25 1.69 -0.77; N 0.86 0.89 -2.66; N 2.45 -1.53 -0.77; N -0.88 -1.31 -2.55; N -1.78 -1.71 1.75; Si -1.76 -2.53 0.21; N -1.65 1.09 2.43; Si -0.39 0.24 3.28"}, "highest_saddle": {"neighbours_Å": "Si 2.23, Si 2.27, Ta 2.72, Ta 2.88, Ta 3.35, Ta 3.38, Ta 3.40", "charge_e": -0.79, "cell's_moment_μB": {"with_the_guest": 0.0, "glass_alone": 0.0}, "wavenumbers_per_cm": "140, 195, 246", "partial_volume_Å³": 12.3, "estimated_change_at_a_relaxed_volume_eV": -0.1, "host's_largest_move_Å": "Ta 1.83", "without_the_guest": "the glass relaxes to another state, at +0.03 eV on the searches' settings", "atoms_near": "Si 1.02 -0.78 1.83; Si -2.10 0.55 0.67; Ta 1.02 1.91 -1.65; N 1.35 -2.17 -0.97; N -0.06 2.80 -0.11; N -0.85 1.39 -2.34; N 2.37 1.62 -0.07; Ta 0.66 -1.02 -2.61; N -1.22 -1.82 -1.94; N -1.74 1.08 2.23; N -3.23 -0.67 0.48; Ta -2.03 2.47 -1.00; Ta 3.11 -0.72 -1.11; Ta -0.42 -3.30 -0.70"}, "total_energies_over_the_lowest_site's_on_the_searches'_settings_eV": {"an_even_sample_of_the_places": [["4 N, 7 Ta", 1.59], ["1 Si, 5 Ta", 2.68], ["4 N, 1 Si, 4 Ta", 3.28], ["2 N, 4 Ta", 3.69], ["2 N, 4 Ta", 4.52], ["2 N, 1 Si, 3 Ta", 4.95], ["2 N, 1 Si, 5 Ta", 4.93], ["3 N, 1 Si, 6 Ta", 5.48], ["3 N, 2 Si, 3 Ta", 6.47], ["1 N, 5 Ta", 7.61]], "one_period_of_the_chain": [{"from": "1 N, 1 Si, 4 Ta", "site_eV": 2.83, "jump_Å": 2.4, "through": "2 Si, 5 Ta", "converged_saddle_eV": 4.74}, {"from": "2 Si, 4 Ta", "site_eV": 3.75, "jump_Å": 0.4, "through": "2 Si, 4 Ta", "top_eV": 3.99}, {"from": "1 Si, 4 Ta", "site_eV": 4.09, "jump_Å": 0.2, "through": "1 Si, 4 Ta", "top_eV": 4.83}, {"from": "1 Si, 4 Ta", "site_eV": 4.4, "jump_Å": 2.4, "through": "2 N, 2 Si, 3 Ta", "converged_saddle_eV": 3.95}, {"from": "4 N, 1 Si, 4 Ta", "site_eV": 2.13, "jump_Å": 0.2, "through": "4 N, 1 Si, 4 Ta", "top_eV": 3.05}, {"from": "4 N, 1 Si, 3 Ta", "site_eV": 2.98, "jump_Å": 1.1, "through": "4 N, 1 Si, 4 Ta", "top_eV": 3.4}, {"from": "4 N, 1 Si, 5 Ta", "site_eV": 2.07, "jump_Å": 0.8, "through": "3 N, 1 Si, 5 Ta", "top_eV": 4.48}, {"from": "1 Si, 5 Ta", "site_eV": 3.79, "jump_Å": 0.5, "through": "1 Si, 2 Ta", "top_eV": 4.49}, {"from": "3 N, 1 Si, 2 Ta", "site_eV": 3.83, "jump_Å": 0.7, "through": "4 N, 2 Si, 2 Ta", "top_eV": 3.68}, {"from": "1 N, 1 Si, 1 Ta", "site_eV": 3.35, "jump_Å": 1.9, "through": "3 N, 2 Si, 2 Ta", "top_eV": 3.98}, {"from": "5 N, 1 Si, 3 Ta", "site_eV": 3.79, "jump_Å": 0.4, "through": "4 N, 1 Si, 3 Ta", "top_eV": 3.93}, {"from": "4 N, 1 Si, 4 Ta", "site_eV": 3.67, "jump_Å": 0.8, "through": "4 N, 4 Ta", "top_eV": 4.66}, {"from": "4 N, 4 Ta", "site_eV": 3.92, "jump_Å": 2.0, "through": "4 N, 3 Ta", "top_eV": 4.66}, {"from": "5 N, 4 Ta", "site_eV": 3.96, "jump_Å": 0.1, "through": "5 N, 4 Ta", "top_eV": 3.92}, {"from": "5 N, 4 Ta", "site_eV": 3.95, "jump_Å": 0.4, "through": "4 N, 4 Ta", "top_eV": 4.19}, {"from": "4 N, 4 Ta", "site_eV": 4.13, "jump_Å": 1.8, "through": "4 N, 3 Ta", "rough_path's_top_eV": 5.07}, {"from": "1 Si, 5 Ta", "site_eV": 2.68, "jump_Å": 0.7, "saddle": "none on the potential"}]}}}}, "doubts": ["Some of these results are doubtful; see the notes after them."], "notes_on_the_results": {"doubts": ["In cell 1, at the lowest site one of the host's Si atoms has moved 2.0 Å, to another place. The search can miss lower sites of that sort, and the way to this one wasn't calculated.", "In cell 2, some or all of the glass's moves at the lowest site lead, without the guest, to a state 0.70 eV lower in r²SCAN. That energy counts from the lower glass, and the values that rest on it are unsure by as much.", "In cell 3, at the lowest site one of the host's N atoms has moved 2.6 Å, to another place. The search can miss lower sites of that sort, and the way to this one wasn't calculated.", "In cell 3, DFT didn't join one of the chain's converged saddles to both sites of its hop, so that hop may have a higher one.", "In cell 3, the motion across the highest saddle is chiefly that of the host's atoms, so the guest's own vibrations give a poor prefactor.", "The mean activation energies are over only 2 of the 3 cells."]}, "run_times": ["r²SCAN relaxation of the glass alone, in VASP, 3 runs (112 atoms): 391 to 497 s each on 16 vCPUs (AMD EPYC).", "a map of the guest's sites and hops on the learned potential PET-MAD-S 1.6, 3 runs (113 atoms): 4,942 to 7,048 s each on 32 vCPUs (AMD EPYC, Intel Xeon).", "r²SCAN single points, relaxations and vibrations at the guest's sites, in VASP, 6 runs (113 atoms): 435 to 3,871 s each on 32 vCPUs (AMD EPYC, Intel Xeon).", "final r²SCAN single point without spin, in VASP, 12 runs (112 to 113 atoms): 529 to 878 s each on 32 vCPUs (AMD EPYC, Intel Xeon).", "final r²SCAN single point with spin, in VASP, 3 runs (112 atoms): 1,306 to 1,982 s each on 32 vCPUs (AMD EPYC, Intel Xeon).", "r²SCAN single points with and without spin, in VASP, 9 runs (112 to 113 atoms): 373 to 588 s each on 16 vCPUs (AMD EPYC, Intel Xeon).", "final PBEsol single point without spin, in VASP, 12 runs (112 to 113 atoms): 208 to 503 s each on 32 vCPUs (AMD EPYC, Intel Xeon).", "final RPBE single point without spin, in VASP, 12 runs (112 to 113 atoms): 288 to 743 s each on 32 vCPUs (AMD EPYC, Intel Xeon).", "r²SCAN relaxation of the glass with its guest taken out, in VASP, 25 runs (112 atoms): 463 to 3,503 s each on 16 vCPUs (AMD EPYC, Intel Xeon).", "r²SCAN single points, saddles and vibrations along the guest's chains of hops, in VASP, 3 runs (113 atoms): 9,222 to 16,701 s each on 32 vCPUs (AMD EPYC, Intel Xeon).", "the guest in the host's atoms' places, on the learned potential PET-MAD-S 1.6, 3 runs (113 atoms): 2,470 to 3,039 s each on 32 vCPUs (AMD EPYC, Intel Xeon).", "r²SCAN single points of the guest's gas or crystal, in VASP (2 atoms): 250 s on 16 vCPUs (Intel Xeon).", "PBEsol single points of the guest's gas or crystal, in VASP (2 atoms): 216 s on 16 vCPUs (AMD EPYC).", "RPBE single points of the guest's gas or crystal, in VASP (2 atoms): 210 s on 16 vCPUs (Intel Xeon)."]}